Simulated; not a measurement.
{"formula": "Yb2Tl", "space_group": "Pnma", "property": "Bader charges", "method": {"name": "r²SCAN, with Bader's analysis of the density", "program": "our DFT code", "known_error": "In our tests on over 100 crystals, our DFT code's and VASP's mean charges of an element differed by 0.01 e in the median, and by about 0.3 e at most, in perchlorates, where our DFT code's match a calculation with all the electrons."}, "notes": ["A Bader charge is not an oxidation state: in a salt it's usually smaller, and in an alloy it also counts how the atoms share the space.", "Our own script averages the atoms' charges, and gives any maximum of the density on a bond between two like atoms of a non-metal or metalloid to those atoms.", "Electrons between the atoms, as in an electride, count as an atom's unless the density has a maximum there.", "The values leave out spin–orbit coupling.", "The remaining notes are on the crystal's structure and ground state.", "r²SCAN binds trivalent Yb too weakly, by about 0.6 eV for each Yb atom beyond its usual error, and divalent YbCl₂ by 0.4, in our tests against measurement. It also puts Yb's filled 4f levels too high, which narrows the gap of a compound of divalent Yb or closes it."], "caution": "The crystal's structure or ground state is in some doubt; see the notes after the results.", "structure": {"cell": {"a": 7.101, "b": 5.172, "c": 9.603}, "sites": [["Yb", "4c", 0.0281, 0.25, 0.2012], ["Yb", "4c", 0.1718, 0.25, 0.5696], ["Tl", "4c", 0.2282, 0.25, 0.893]], "relaxed_in": "r²SCAN", "starting_structure": "a measured one from the Crystallography Open Database"}, "values": {"mean_charges_e": {"Yb": 1.11, "Tl": -2.22}, "mean_basin_volumes_Å3": {"Yb": 21.3, "Tl": 45.6}}, "ground_state": {"method": "r²SCAN", "program": "our DFT code", "energy_above_hull_meV_per_atom": 0, "magnetic_order": "none"}, "notes_on_the_results": {"notes": ["The remaining notes are on the crystal's structure and ground state.", "Its volume ends 6% smaller than in the measured structure from which it began, which is beyond the usual error.", "Learned potentials relaxed some other structures of this formula and put them higher, and DFT didn't calculate them, so one may still be lower.", "Spin–orbit coupling takes the ground state's density of states at the Fermi level from 1.45 to 4.71 per eV per atom. So large a change may come from a sharp peak, and is then unreliable."]}, "run_times": {"this_property": ["Our DFT code, r²SCAN single point with Bader charges (12 atoms, 240 k-points): 1.8 min on 4 vCPUs (AMD EPYC)."]}}